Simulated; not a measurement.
{"formula": "Li2SrCoO4", "space_group": "I-42m", "property": "magnetic ordering temperature, exchange couplings and magnons", "method": {"name": "r²SCAN+U (U = 2.3 eV on Co) fit to collinear orders' energies, with a classical Monte Carlo", "program": "The DFT code and UppASD 6.0.2", "known_error": "On oxides and fluorides with a U it was mostly too low, and came within a quarter of the measured ordering temperature for 7 of 9 in our first test but only 1 of 11 in a second, where it gave 0.1 to 2 times the measured one, and it was far too high for a ferromagnetic iodide."}, "notes": ["The couplings are from the energies of collinear orders, with the relaxed crystal held. 18 runs were made, in cells of up to 32 atoms. The k-meshes have 27 to 63 points.", "The Curie–Weiss temperature is much rougher than an ordering temperature, and can have the wrong sign where couplings compete.", "A coupling's neighbours are the number of such pairs that an atom of its first site has, on average.", "With the same couplings, quantum spins S would have mean-field and Curie–Weiss temperatures (S + 1)/S times as large as these classical ones.", "With a U the couplings and magnons may still be too strong. Classical spins order too low, which can hide that in the temperature.", "The remaining notes are on the crystal's structure and ground state.", "In our tests on oxides, the gap in r²SCAN with a U missed measured ones by 0.5 eV on average, and was about as often too wide as too narrow.", "r²SCAN+U can choose the wrong magnetic order, or give one to a crystal that really has none."], "structure": {"cell": {"a": 5.287, "c": 6.725}, "sites": [["Li", "4d", 0, 0.5, 0.25], ["Sr", "2a", 0, 0, 0], ["Co", "2b", 0, 0, 0.5], ["O", "8i", 0.1958, 0.1958, 0.3442]], "relaxed_in": "r²SCAN+U (U = 2.3 eV on Co)", "starting_structure": "a calculated one from the Alexandria database"}, "values": {"curie_temperature_K": 112, "mean_field_temperature_K": 145, "curie_weiss_temperature_K": 145, "model_keeps_the_order": true, "magnon_bandwidth_meV": 29, "spin_wave_stiffness_meV_Å2": 61, "exchange_stiffness_pJ_per_m": 1.3, "mean_spins_with_what_they_induce_μB": {"Co": 5.0}, "chief_couplings": [{"pair": "Co–Co", "distance_Å": 5.03, "neighbours": 8, "J_meV": 4.58}, {"pair": "Co–Co", "distance_Å": 5.29, "neighbours": 4, "J_meV": 0.32}, {"pair": "Co–Co", "distance_Å": 6.72, "neighbours": 2, "J_meV": 0.09}, {"pair": "Co–Co", "distance_Å": 8.55, "neighbours": 8, "J_meV": -0.07}]}, "ground_state": {"method": "r²SCAN+U", "program": "dft", "energy_above_hull_meV_per_atom": 38, "magnetic_order": "ferromagnetic"}, "notes_on_the_results": {"notes": ["They are fitted to E = −Σ J e·e over pairs of unit vectors, so a positive J favours parallel spins. There are 6 couplings, out to 9.0 Å, which take in those of longer bonds. Of the couplings, 2 are too small to tell from none, and taken as none. The fit misses the energies by 0.03 meV per spin, where those energies span 37 meV per spin.", "All of one atom's couplings add up to: Co +37.5 meV.", "In the model this order is stable against every small turn, so no spiral, canting or other order lies lower.", "The magnons are from linear spin-wave theory without anisotropy. Their stiffness is the geometric mean of three principal values that run from 53 to 79 meV Å²."]}, "run_times": {"this_property": ["r²SCAN+U single point, 14 runs (spin-polarised): from 20 s (16 atoms, 54 k-points) to 82 s (32 atoms, 32 k-points) on 4 vCPUs (Intel Xeon), summing to 8.6 min.", "r²SCAN+U single point, 4 runs (32 atoms, spin-polarised): from 18 s (36 k-points) to 24 s (30 k-points) on 16 vCPUs (Intel Xeon), summing to 85 s.", "UppASD, classical Heisenberg Monte Carlo temperature scan with the model's ground state and spin waves (1 spin and 11 couplings per cell, supercells of some thousands of spins): 17 s on 16 vCPUs (AMD EPYC).", "Together these used 62 vCPU-minutes."]}}